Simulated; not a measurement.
{"formula": "DyCd", "space_group": "Pm-3m", "property": "optical response and colour of a metal", "method": {"name": "r²SCAN", "program": "our DFT code", "known_error": "In our tests on 21 metals, its reflectance near 633 nm missed the measured one by 4 percentage points in the median, but by 19 to 28 in copper, TiN and AuAl₂, and in an earlier test by 38 in VN."}, "notes": ["The spectrum is that of independent particles, without local fields or spin–orbit coupling. The free electrons' damping isn't calculated, but taken as 0.1 eV. The transitions between bands are smeared by 0.1 eV, and their lifetimes, which would smooth peaks and dips, are left out.", "A reflectance is a flat surface's at normal incidence, and the colour is that of its mirror reflection in daylight. They and ε are means over polarisations. The film is free-standing and has that mean ε, and the sunlight is AM1.5G. The sphere is far smaller than the wavelength, and a value for a range is a mean over photon energy. The dip is the lowest clear local minimum from 390 to 750 nm, and its place is only rough.", "The 4f electrons of Dy are held in the core, so every transition from or to them is missing.", "The lowest plasmon is taken as the first energy at which ε₁ rises through zero with an ε₂ under 2, or under 5 if that zero is sharp. The strongest peak of energy loss can lie far higher. Over 8 eV ε₁ often grazes zero, so the plasmon can be many eV wide, and another zero could have counted. Its energy hasn't been tested against measurement.", "The remaining notes are on the crystal's structure and ground state.", "Dy is calculated as trivalent, with its 4f electrons held in the core, so their moment and levels are left out. Its PAW file is pslibrary's, regenerated with an added f projector that was set by agreement with VASP."], "structure": {"cell": {"a": 3.72}, "sites": [["Dy", "1a", 0, 0, 0], ["Cd", "1b", 0.5, 0.5, 0.5]], "relaxed_in": "r²SCAN", "starting_structure": "a calculated one from the Materials Project"}, "values": {"unscreened_plasma_energy_of_free_electrons_eV": 4.25, "lowest_plasmon_eV": 12.42, "interband_onset_eV": null, "reflectance_percent": {"450 nm": 47, "550 nm": 48, "633 nm": 51, "650 nm": 51}, "permittivity_at_633_nm": {"ε1": 0.32, "ε2": 17}, "dip_in_reflectance": {"wavelength_nm": 390, "reflectance_percent": 43}, "interband_ε2": {"0.5 eV": 6.9, "0.75 eV": 8.7, "1 eV": 18, "1.25 eV": 22, "1.5 eV": 20, "2 eV": 16, "3 eV": 11, "5 eV": 3.7}, "colour_CIELAB": {"L*": 75, "a*": 1, "b*": 1, "C*": 2}, "sunlight_absorbed_by_an_opaque_piece_percent": 48, "daylight_through_a_10_nm_film_percent": 29, "absorption_of_a_small_sphere_in_water_um2_per_um3": {"400 to 700 nm": 18, "700 to 1350 nm": 6.2}, "mean_interband_ε2_from_800_to_2500_nm": 16}, "ground_state": {"method": "r²SCAN", "program": "our DFT code", "energy_above_hull_meV_per_atom": 0, "magnetic_order_without_4f_moments": "none"}, "notes_on_the_results": {"notes": ["The mean ε₁ first rises through zero at 0.83 eV, but with an ε₂ of 13 that is too damped to count as a plasmon. The lowest zero that is sharp, or has little loss, is the plasmon at 12.42 eV.", "Up to 8 eV, the mean ε₂ of the transitions between bands has local peaks of 23 at 1.3 eV, 15 at 3.4 eV and 8.0 at 6.4 eV. It is already over 1 at 0.3 eV, the lowest energy that is looked at, so no onset is given. A clear window, in which it stays under 1 just above the plasmon, is looked for only where the plasmon lies under 5 eV.", "Between 0.5 and 5 eV, a small sphere of it in water absorbs with its most prominent peak at 4.92 eV, where its cross-section for each volume is 121 μm² per μm³ and ε is −2.2 + 3.9i. The sphere's plasmon needs ε₁ near −3.5 and a small ε₂."]}, "run_times": {"this_property": ["Our DFT code, r²SCAN single point with independent-particle optics (2 atoms, 1,024 k-points, 21 empty bands): 19 s on 4 vCPUs (AMD EPYC)."]}}